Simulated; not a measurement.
{"formula": "MgSO4", "space_group": "Cmcm", "property": "point defect", "of": {"defect": "N on O's site", "site": ["O", "8g", 0.2346, 0.4622, 0.25]}, "method": {"name": "r²SCAN supercell at one k-point, searched from several starting structures in PBEsol, corrected for its size, and set against HSE06's band edges", "program": "VASP 6.6.1, with our DFT code for the band edges and the permittivity, and pydefect 0.10.1 for the correction", "known_error": "Twenty-four acceptors' levels were 0.26 eV from measured ones on average, and mostly too deep; formation energies were 0.5 eV off for Schottky and Frenkel pairs, nearly all in halides, and a like calculation of neutral oxygen vacancies was 0.8 eV off."}, "notes": ["The remaining notes are on the crystal's structure and ground state.", "The gap in r²SCAN is typically 20 to 30% too narrow, by our tests."], "caution": "Some of these results are doubtful; see the notes after them.", "values": {"host_band_gap_eV": 7.79, "stable_charges": [0, -1], "further_charges_may_be_stable": true, "transition_levels": [{"charges": "0/-1", "above_valence_band_eV": 3.08, "below_conduction_band_eV": 4.7}], "formation_energy_with_fermi_level_at_valence_band_top_eV": {"0": 3.4, "-1": 6.48}, "formation_energy_with_fermi_level_in_mid_gap_eV": 2.59, "growth_for_these_energies": {"favours_the_defect": "most", "chemical_potentials_from_elements_at_0_K_eV": {"N": -1.03, "O": -2.26}, "in_equilibrium_with": ["N₂ gas at 1000 K and 1 bar", "elemental S", "solid MgO from the Materials Project"]}, "unpaired_electrons": {"0": 1, "-1": 0}, "capture_of_a_carrier": {"charge_before": 0, "captures": "electron", "zero_phonon_line_eV": 4.7, "relaxation_energy_eV": 1.55, "mean_phonon_energy_meV": 97, "huang_rhys_factor": 16.0, "classical_barrier_to_nonradiative_capture_eV": 1.61, "emission_peak_if_radiative_eV": 3.16, "emission_width_at_300_K_eV": 0.93}}, "structure": {"cell": {"a": 5.184, "b": 7.899, "c": 6.464}, "sites": [["Mg", "4a", 0, 0, 0], ["S", "4c", 0, 0.351, 0.25], ["O", "8f", 0, 0.2493, 0.0621], ["O", "8g", 0.2346, 0.4622, 0.25]], "relaxed_in": "r²SCAN", "starting_structure": "a measured one from the Crystallography Open Database"}, "ground_state": {"method": "r²SCAN", "program": "our DFT code", "energy_above_hull_meV_per_atom": 0, "magnetic_order": "none"}, "notes_on_the_results": {"notes": ["Charges from +1 to −1 were calculated, in a supercell of 96 atoms whose images lie 10.4 Å apart. There, at one mean-value k-point, away from Γ, VASP relaxed seven defect structures with PBEsol, and then, with r²SCAN, the best at each charge that the defect held. A relaxation stops, often at its first step in the second functional, once it is predicted to gain under 4 meV more in the first or 8 meV in the second, and that gain is counted. One that runs out of steps may have up to 50 meV left. The size correction (after Kumagai and Oba) uses a static permittivity of 5.0 to 8.6 by axis. Of two sites it is on the one that is lowest at a charge of −1, by 0.45 eV in PBEsol. Its other charges were started only there, and on another site its levels may differ.", "Aligned by the mean electrostatic potential, HSE06's valence-band top lies 0.87 eV below r²SCAN's, and its conduction-band bottom 0.38 eV above r²SCAN's, whose gap is 6.53 eV with the supercell's settings. Unless it is said below, a deep level stays put while those edges move, so its depth changes by that edge's shift.", "At a charge of −1, it has 1 S at 1.48 Å and 2 Mg at 2.03 Å, where O had 1 S at 1.50 Å and 2 Mg at 2.14 Å. At a charge of 0, with one unpaired electron and 74% of the atoms' spin on one N, it has 1 S at 1.57 Å and 2 Mg at 2.16 Å, where O had 1 S at 1.50 Å and 2 Mg at 2.14 Å. At a charge of +1, it has 1 S at 1.56 Å and 2 Mg at 2.19 Å, where O had 1 S at 1.50 Å and 2 Mg at 2.14 Å.", "At a charge of 0 the defect can capture an electron from the conduction-band bottom, which frees 4.70 eV. The atoms then move, by 1.6 amu^½ Å in mass-weighted distance, and give 1.55 eV to phonons, so the emission peaks at 3.16 eV. Of that relaxation, 0.49 eV is the correction for the cell's size, mostly for the ions' polarisation beyond it. The motion and its forces are only those within the cell. By the forces that set off that motion, the phonons' mean energy is 97 meV, and so the Huang–Rhys factor is 16. That makes the band 0.91 eV wide at half its height in the cold, and 0.93 eV at 300 K. The two states' parabolas cross 1.6 eV up, which is the classical barrier to capture without light. Any error in HSE06's gap passes into these energies. Stiff modes rule the phonons' mean energy, so the Huang–Rhys factor is a lower bound. The electron is taken from its band's edge, though by this method it first traps itself in this crystal, by 1.67 eV, which would lower the zero-phonon line by as much. In our tests in GaN, this method's emission peaks were 0.15 to 0.9 eV too low.", "At a charge of +1, but for the move of the valence-band top to HSE06's, holes are bound hardly more deeply than in the perfect crystal, if at all, and may lie on the host. So that charge isn't counted. Whether a charge more positive than 0 is stable isn't known, since that turns on an energy that this method can't give.", "These numbers aren't settled, and are only for information. With the Fermi level at the valence-band top, the formation energy came out at 3.26 eV at a charge of +1. Counted from the valence-band top, the runs put the level (+1/0) at 0.14 eV.", "N₂ and O₂ are taken as no richer than at 1000 K and 1 bar, and all else is at 0 K. With the Fermi level less than 1.30 eV below the conduction-band bottom its energy is below zero, so it would form until it had pushed the Fermi level back.", "Only the nearest neighbours are listed, so longer bonds may be left out. HSE06 often makes so wide a gap too narrow, by a few tenths of an eV or, in the widest, by over 2 eV, so levels may lie further from one edge or both than is given, and one just inside the true gap may be missed. The edges' error also passes into the formation energies of charged states, and of those with a shallow or localised carrier."]}, "run_times": {"this_property": ["Our DFT code, r²SCAN single point (12 atoms, 72 k-points): 6 s on 4 vCPUs (AMD EPYC).", "Our DFT code, HSE06 single point with band energies (12 atoms, 48 k-points, bands at 1 k-point): 16 s on 16 vCPUs (AMD EPYC).", "Our DFT code, r²SCAN single point with band energies (12 atoms, 180 k-points, bands at 4 k-points): 10 s on 4 vCPUs (AMD EPYC).", "Our DFT code, r²SCAN DFPT Γ-point phonons, permittivity and Born charges with their ground state (12 atoms, 72 k-points, further k-points of its own for the field's response): 17 s on 16 vCPUs (AMD EPYC).", "pydefect, finite-size charge corrections, 9 runs: 2 to 4 s each on 4 vCPUs (Intel Xeon), summing to 26 s.", "Its runs, timed or not, include those on the perfect crystal, and any on an element, but not those behind its hull of competing phases."]}}